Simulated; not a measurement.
{"formula": "Nb5MoMn4", "space_group": "P4/mmm", "property": "electric field gradients and quadrupole couplings", "method": {"name": "r²SCAN", "program": "dft", "known_error": "In our tests on 74 crystals, 83 quadrupole couplings of various elements lay typically 10% from the measured ones, and within 25% four times in five, though small ones can be far off."}, "notes": ["The gradients are for atoms at rest. Vzz is the tensor's principal value of largest size. A coupling is the size of eQVzz/h, for the isotope's tabulated quadrupole moment Q (Stone, IAEA, INDC(NDS)-0833, 2021). A site's number counts its element's sites in the structure's order."], "caution": "Some of these results are doubtful; see the notes after them.", "structure": {"cell": {"a": 3.086, "c": 15.474}, "sites": [["Nb", "1a", 0, 0, 0], ["Nb", "2g", 0, 0, 0.1964], ["Nb", "2g", 0, 0, 0.3935], ["Mo", "1d", 0.5, 0.5, 0.5], ["Mn", "2h", 0.5, 0.5, 0.0979], ["Mn", "2h", 0.5, 0.5, 0.2936]], "relaxed_in": "r²SCAN", "starting_structure": "a calculated one from the Alexandria database"}, "values": {"sites": {"Nb1": {"Vzz_1e21_V_per_m2": 0.05, "asymmetry": 0.0, "Vzz_axis": "along c", "isotope": "93Nb", "quadrupole_coupling_size_MHz": 0.419, "highest_NQR_line_MHz": 0.07}, "Nb2": {"Vzz_1e21_V_per_m2": 0.16, "asymmetry": 0.0, "Vzz_axis": "along c", "isotope": "93Nb", "quadrupole_coupling_size_MHz": 1.22, "highest_NQR_line_MHz": 0.203}, "Nb3": {"Vzz_1e21_V_per_m2": 0.98, "asymmetry": 0.0, "Vzz_axis": "along c", "isotope": "93Nb", "quadrupole_coupling_size_MHz": 7.58, "highest_NQR_line_MHz": 1.26}, "Mo": {"Vzz_1e21_V_per_m2": 3.6, "asymmetry": 0.0, "isotope": "95Mo", "quadrupole_coupling_size_MHz": 1.92, "highest_NQR_line_MHz": 0.575}, "Mn1": {"Vzz_1e21_V_per_m2": -0.81, "asymmetry": 0.0, "isotope": "55Mn", "quadrupole_coupling_size_MHz": 6.43, "highest_NQR_line_MHz": 1.93}, "Mn2": {"Vzz_1e21_V_per_m2": -1.01, "asymmetry": 0.0, "isotope": "55Mn", "quadrupole_coupling_size_MHz": 8.03, "highest_NQR_line_MHz": 2.41}}}, "ground_state": {"method": "r²SCAN", "program": "dft", "energy_above_hull_meV_per_atom": 87, "magnetic_order": "none"}, "notes_on_the_results": {"notes": ["At Nb1, a coarser mesh of k-points changes the gradient by 45%.", "At Nb3, a coarser mesh of k-points changes the gradient by 8%.", "By Löwdin's projections, Nb1's d orbitals hold 4.35 electrons, and dxy + dx²−y² − (dxz + dyz)/2 − dz² is 0.00, with z along the axis of Vzz; Nb2's d orbitals hold 4.35 electrons, and dxy + dx²−y² − (dxz + dyz)/2 − dz² is −0.01, with z along the axis of Vzz; Nb3's d orbitals hold 4.32 electrons, and dxy + dx²−y² − (dxz + dyz)/2 − dz² is +0.01, with z along the axis of Vzz. These counts move charge from anions to cations, so they compare only between sites with like neighbours, and to about 0.03 electron. A positive imbalance makes Vzz more positive, but uneven p orbitals, which aren't counted, often outweigh it.", "At Mo, Mn1 and Mn2, a coarser mesh of k-points may change the gradient by up to a quarter, or by 0.04 × 10²¹ V/m² where it is small."]}, "run_times": {"this_property": ["r²SCAN single point with electric field gradients, 2 runs (10 atoms): 14 s (1,350 k-points) and 20 s (2,704 k-points) on 16 vCPUs (AMD EPYC).", "r²SCAN single point (10 atoms, 576 k-points): 34 s on 4 vCPUs (AMD EPYC).", "Together these used 11 vCPU-minutes."]}}